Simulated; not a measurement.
{"material": "amorphous SiO₂/largely crystalline HfO₂ with an oxide layer of 75% Ag and 25% Mo", "family": "dipole layers between amorphous silica and largely crystalline hafnia", "design": {"dopant": "Mo", "codopant": "Ag", "share": 75}, "added_cations_1e14_per_cm2": {"Ag": 5.44, "Mo": 1.81}, "method": "Learned potentials made this structure. NEP89 quenched the two films, and PET-MAD relaxed them, and then, with every mass set to 25 u, melted the middle of the stack at 5000 K, held it at 3200 K for 4.5 ps, cooled it to 1400 K in 9 ps and then to 100 K, and relaxed it. r²SCAN at 500 eV (PAW, Γ point, dipole correction) then relaxed it for up to 12 steps, towards 0.12 eV/Å. Atoms tagged 0 stayed where the potentials put them, and those tagged 2 moved as one body. The undoped stacks' and crystalline oxides' values were calculated beforehand in the DFT code, with the same PAW files. A threshold shift is the vacuum step of a blank, which is the same stack with a layer of HfO₂, less this stack's.", "check_against_measurements": "This method missed its check: for six elements, differences between mean shifts were 0.32 V off, where 0.25 was allowed and predicting no change gives 0.44. That supports a large change's direction, and not its size. The other quantities are unchecked. No measured shift was compared for Ag. No measured shift was compared for Mo.", "limits": "There is no silicon channel, gate metal or fixed charge, and the layer was put at the interface by hand. The potentials have no explicit long-range electrostatics. PET-MAD's energies favour large dipoles more than r²SCAN's do, so it probably exaggerates differences between layers. The slab's free faces can set its gap. The melt's height is fixed by an assumed volume for each oxide, which the added thickness mostly repeats.", "note": "This is one small glass. Its step scatters from glass to glass by 0.6 to 1.2 V, depending on the layer, so only the mean of many is a prediction. A state's shares are as the DFT code divides it among the atoms, and another division would give other shares.", "zero_of_the_shifts": "The blank only adds HfO₂ to HfO₂, which should shift nothing, yet its vacuum step lies 0.26 ± 0.05 V from that of the stack with no layer, for an unknown cause. So the zero of these shifts is unsure by about that much, and those from the blank were mostly more negative than the measured ones.", "threshold_shift_of_all_cells_V": {"mean": -0.892, "standard_error": 0.084, "cells": 124, "mean_from_the_stack_with_no_layer": -0.617}, "r2SCAN": {"vacuum_step_hafnia_less_silica_eV": -1.297, "slab_gap_eV": 1.728, "highest_filled_state_shares": {"O": 0.33, "Si": 0.02, "Hf": 0.01, "Mo": 0.0, "Ag": 0.64}, "lowest_empty_state_shares": {"O": 0.38, "Si": 0.0, "Hf": 0.04, "Mo": 0.56, "Ag": 0.02}, "threshold_shift_V": -0.321, "largest_force_left_eV_per_angstrom": 0.068, "dopants": {"Ag": {"effective_coordination_number": 3.31, "oxygen_bond_angstrom": 2.321, "share_of_its_oxygens_on_Si": 0.26, "share_of_its_oxygens_on_Hf": 0.84}, "Mo": {"effective_coordination_number": 4.03, "oxygen_bond_angstrom": 1.796, "share_of_its_oxygens_on_Si": 0.0, "share_of_its_oxygens_on_Hf": 0.78}}, "Si_O_Si_bridges": 44, "oxygens_on_one_Si": 8, "O_O_bonds": 0}, "structure_from_the_learned_potentials": {"cell_angstrom": [10.5, 10.5, 29.0], "elements": "O O O O Si O Si O O O O O Si O O Si Si Si O Si Si O O O Si O Si O O Si O O O Si O O O O O Si Si O O Si O O O O O Si Si O O O O O O Si Si O Si O O O Si Si O O Si O O Si O O Hf Hf O O O O O O O O O Hf Hf O Hf O Hf Hf Hf Hf O O Hf O Hf O O O O O O O O Hf Hf O Hf Hf Hf O O O Hf O O O O O O Hf O Hf O O O O O O Hf Hf O O O Hf O O O O Hf Hf Mo Ag O O O O O O Ag O Ag Ag Mo O O Ag Ag", "tags": "10110000110111101011100100001110110111110001000101110100000011100101001011211212112221121211122221221211121222221122222121121111121221211112221211111111111111111", "positions_angstrom": [[4.022, 7.748, 10.509], [8.443, 6.073, 7.758], [6.787, 3.302, 10.526], [4.853, 10.143, 11.504], [9.724, 2.888, 8.239], [2.887, 0.908, 7.943], [4.263, 3.494, 6.911], [10.034, 6.24, 5.748], [1.103, 9.198, 9.82], [2.375, 1.81, 13.058], [4.219, 4.968, 6.244], [9.94, 6.77, 10.07], [3.708, 1.732, 9.085], [5.254, 5.472, 9.932], [0.699, 6.016, 12.133], [7.697, 0.242, 5.769], [1.772, 1.913, 11.571], [8.454, 5.959, 6.124], [7.177, 0.927, 11.157], [1.786, 4.87, 11.745], [6.42, 4.992, 13.983], [3.634, 6.554, 8.106], [2.22, 6.694, 5.942], [0.688, 0.686, 11.47], [1.938, 1.7, 6.857], [7.77, 4.581, 5.534], [6.352, 8.117, 6.028], [4.83, 7.526, 5.884], [7.839, 5.524, 10.21], [5.917, 0.222, 10.457], [8.862, 2.587, 12.124], [3.028, 2.708, 6.155], [8.93, 8.928, 8.994], [9.086, 5.678, 9.197], [8.655, 2.882, 7.052], [9.012, 2.079, 9.496], [4.585, 8.239, 13.155], [2.533, 4.53, 13.165], [2.919, 1.703, 10.469], [8.024, 2.262, 10.793], [7.491, 9.409, 8.412], [9.236, 10.458, 5.325], [0.541, 7.594, 7.842], [1.033, 9.602, 11.375], [6.641, 9.567, 5.296], [3.904, 3.24, 8.504], [10.012, 4.357, 8.874], [6.574, 9.478, 9.715], [6.643, 8.289, 7.611], [3.876, 6.308, 9.724], [6.49, 4.871, 10.783], [2.466, 9.29, 12.049], [7.672, 0.173, 7.403], [10.439, 8.612, 12.011], [0.144, 10.117, 7.61], [0.609, 8.67, 5.441], [5.844, 3.1, 6.74], [0.024, 8.908, 8.69], [0.727, 7.261, 6.242], [7.322, 1.73, 5.216], [9.999, 7.05, 11.704], [1.15, 3.411, 11.319], [2.71, 5.465, 10.523], [1.306, 0.767, 5.685], [0.179, 10.134, 5.98], [3.984, 8.797, 11.753], [0.671, 2.4, 7.658], [6.171, 5.126, 12.367], [3.73, 6.478, 6.508], [7.495, 7.1, 5.482], [5.17, 1.116, 9.343], [7.357, 3.101, 6.123], [7.572, 0.91, 18.472], [0.844, 10.444, 18.026], [7.421, 7.13, 23.355], [0.659, 10.429, 16.033], [4.831, 8.901, 20.221], [8.569, 1.88, 23.783], [8.127, 6.479, 17.416], [8.895, 3.631, 21.97], [0.18, 1.502, 14.87], [2.417, 5.877, 15.82], [3.319, 5.376, 23.781], [0.922, 3.627, 21.778], [0.882, 8.879, 23.736], [1.68, 0.08, 19.854], [7.263, 0.358, 16.428], [8.57, 8.878, 23.784], [3.742, 1.558, 17.357], [6.17, 3.632, 21.771], [6.202, 10.018, 19.304], [4.219, 7.347, 18.975], [0.99, 7.306, 19.686], [7.422, 3.63, 23.357], [3.325, 8.884, 23.78], [6.129, 8.881, 23.725], [4.761, 8.882, 22.25], [4.845, 3.255, 17.618], [10.013, 8.88, 22.261], [3.324, 1.88, 23.779], [10.392, 4.653, 17.076], [3.641, 3.63, 21.962], [3.158, 1.226, 19.192], [4.775, 5.801, 20.032], [10.394, 8.984, 20.098], [3.645, 7.131, 21.97], [5.144, 4.269, 14.721], [4.76, 1.882, 22.25], [7.424, 0.129, 23.357], [0.88, 1.882, 23.738], [10.012, 1.881, 22.262], [2.174, 3.629, 23.36], [9.322, 10.448, 18.919], [0.968, 8.457, 15.488], [8.894, 7.133, 21.965], [6.124, 5.381, 23.727], [2.174, 7.13, 23.361], [6.171, 7.129, 21.769], [0.923, 7.133, 21.776], [7.889, 9.159, 19.632], [3.644, 0.133, 21.963], [2.619, 0.468, 16.003], [2.45, 8.688, 19.689], [2.179, 0.13, 23.362], [10.323, 1.301, 19.98], [4.169, 4.603, 16.379], [6.476, 6.45, 14.703], [6.831, 9.118, 15.602], [4.968, 6.267, 17.166], [0.877, 5.384, 23.729], [0.022, 3.99, 14.326], [8.567, 5.383, 23.78], [4.758, 5.38, 22.252], [1.707, 3.023, 14.458], [6.128, 1.883, 23.724], [2.405, 6.374, 18.502], [3.156, 8.312, 17.038], [6.582, 7.372, 16.478], [5.866, 8.404, 18.086], [8.897, 0.13, 21.971], [0.923, 0.129, 21.781], [6.172, 0.129, 21.77], [8.999, 2.697, 14.06], [10.008, 5.383, 22.256], [9.27, 5.233, 18.214], [7.318, 6.877, 19.874], [9.194, 10.262, 16.8], [0.237, 7.356, 17.752], [8.244, 3.91, 18.586], [8.709, 6.834, 12.6], [10.053, 5.69, 19.866], [7.663, 1.597, 15.04], [9.625, 6.058, 14.526], [2.738, 3.13, 16.166], [6.913, 8.075, 12.889], [3.778, 9.638, 14.687], [1.787, 7.3, 16.689], [5.36, 0.421, 17.394], [7.789, 4.247, 14.309], [6.158, 4.13, 19.401], [3.641, 6.358, 13.538]]}, "structure_after_r2SCAN": {"cell_angstrom": [10.5, 10.5, 29.0], "elements": "O O O O Si O Si O O O O O Si O O Si Si Si O Si Si O O O Si O Si O O Si O O O Si O O O O O Si Si O O Si O O O O O Si Si O O O O O O Si Si O Si O O O Si Si O O Si O O Si O O Hf Hf O O O O O O O O O Hf Hf O Hf O Hf Hf Hf Hf O O Hf O Hf O O O O O O O O Hf Hf O Hf Hf Hf O O O Hf O O O O O O Hf O Hf O O O O O O Hf Hf O O O Hf O O O O Hf Hf Mo Ag O O O O O O Ag O Ag Ag Mo O O Ag Ag", "tags": "10110000110111101011100100001110110111110001000101110100000011100101001011211212112221121211122221221211121222221122222121121111121221211112221211111111111111111", "positions_angstrom": [[4.066, 7.76, 10.48], [8.443, 6.073, 7.758], [6.834, 3.322, 10.444], [4.844, 10.185, 11.466], [9.724, 2.888, 8.239], [2.887, 0.908, 7.943], [4.263, 3.494, 6.911], [10.034, 6.24, 5.748], [1.106, 9.228, 9.811], [2.494, 1.856, 13.05], [4.219, 4.968, 6.244], [9.986, 6.777, 10.054], [3.727, 1.727, 9.07], [5.28, 5.478, 9.915], [0.772, 6.023, 12.105], [7.697, 0.242, 5.769], [1.842, 1.917, 11.584], [8.454, 5.959, 6.124], [7.179, 0.964, 11.164], [1.849, 4.877, 11.71], [6.562, 5.008, 13.931], [3.634, 6.554, 8.106], [2.22, 6.694, 5.942], [0.755, 0.686, 11.528], [1.938, 1.7, 6.857], [7.77, 4.581, 5.534], [6.352, 8.117, 6.028], [4.83, 7.526, 5.884], [7.866, 5.573, 10.2], [5.932, 0.252, 10.443], [8.919, 2.637, 12.058], [3.028, 2.708, 6.155], [8.929, 8.914, 8.99], [9.11, 5.694, 9.188], [8.655, 2.882, 7.052], [9.035, 2.046, 9.475], [4.697, 8.256, 13.098], [2.66, 4.556, 13.093], [2.955, 1.678, 10.458], [8.049, 2.274, 10.762], [7.491, 9.409, 8.412], [9.236, 10.458, 5.325], [0.541, 7.594, 7.842], [1.076, 9.599, 11.374], [6.641, 9.567, 5.296], [3.904, 3.24, 8.504], [10.012, 4.357, 8.874], [6.597, 9.498, 9.727], [6.643, 8.289, 7.611], [3.907, 6.32, 9.709], [6.53, 4.881, 10.74], [2.503, 9.249, 12.034], [7.672, 0.173, 7.403], [10.475, 8.608, 11.997], [0.144, 10.117, 7.61], [0.609, 8.67, 5.441], [5.844, 3.1, 6.74], [0.024, 8.908, 8.69], [0.727, 7.261, 6.242], [7.322, 1.73, 5.216], [10.061, 7.042, 11.688], [1.214, 3.41, 11.31], [2.736, 5.474, 10.474], [1.306, 0.767, 5.685], [0.179, 10.134, 5.98], [4.03, 8.808, 11.725], [0.671, 2.4, 7.658], [6.26, 5.111, 12.329], [3.73, 6.478, 6.508], [7.495, 7.1, 5.482], [5.201, 1.125, 9.303], [7.357, 3.101, 6.123], [7.827, 1.001, 18.338], [1.099, 10.579, 17.909], [7.698, 7.244, 23.222], [0.902, 10.505, 15.932], [5.092, 9.006, 20.087], [8.846, 1.994, 23.65], [8.433, 6.508, 17.231], [9.172, 3.746, 21.837], [0.353, 1.587, 14.826], [2.637, 5.941, 15.701], [3.596, 5.491, 23.648], [1.198, 3.742, 21.644], [1.159, 8.994, 23.603], [1.942, 0.187, 19.728], [7.512, 0.364, 16.299], [8.847, 8.992, 23.65], [3.996, 1.657, 17.266], [6.447, 3.746, 21.637], [6.459, 10.122, 19.175], [4.487, 7.454, 18.851], [1.243, 7.42, 19.562], [7.698, 3.744, 23.224], [3.602, 8.998, 23.646], [6.406, 8.996, 23.591], [5.038, 8.996, 22.117], [5.094, 3.341, 17.543], [10.29, 8.995, 22.128], [3.601, 1.995, 23.646], [10.747, 4.67, 17.033], [3.918, 3.744, 21.829], [3.445, 1.322, 19.103], [5.035, 5.902, 19.906], [10.664, 9.098, 19.963], [3.922, 7.245, 21.837], [5.282, 4.295, 14.668], [5.037, 1.996, 22.116], [7.701, 0.243, 23.223], [1.157, 1.996, 23.605], [10.289, 1.995, 22.129], [2.451, 3.743, 23.227], [9.576, 10.569, 18.799], [1.275, 8.554, 15.373], [9.17, 7.248, 21.832], [6.401, 5.495, 23.594], [2.451, 7.244, 23.228], [6.448, 7.243, 21.635], [1.2, 7.247, 21.643], [8.148, 9.28, 19.539], [3.921, 0.247, 21.83], [2.853, 0.582, 15.896], [2.707, 8.797, 19.564], [2.456, 0.244, 23.228], [10.585, 1.417, 19.864], [4.363, 4.686, 16.337], [6.624, 6.474, 14.623], [7.082, 9.133, 15.459], [5.224, 6.338, 17.09], [1.154, 5.499, 23.595], [0.179, 4.056, 14.257], [8.844, 5.497, 23.646], [5.035, 5.494, 22.119], [1.865, 3.096, 14.447], [6.405, 1.997, 23.59], [2.664, 6.484, 18.387], [3.45, 8.391, 16.901], [6.84, 7.404, 16.374], [6.174, 8.483, 17.972], [9.174, 0.244, 21.837], [1.2, 0.243, 21.648], [6.449, 0.244, 21.637], [9.166, 2.755, 13.98], [10.285, 5.498, 22.122], [9.574, 5.294, 18.094], [7.636, 6.977, 19.736], [9.444, 10.298, 16.689], [0.499, 7.45, 17.628], [8.536, 3.974, 18.446], [8.784, 6.803, 12.597], [10.313, 5.794, 19.754], [7.854, 1.596, 14.911], [9.758, 6.119, 14.524], [2.938, 3.215, 16.141], [7.014, 8.098, 12.778], [4.07, 9.707, 14.684], [2.055, 7.384, 16.576], [5.607, 0.499, 17.257], [7.927, 4.262, 14.282], [6.489, 4.316, 19.258], [3.789, 6.359, 13.46]]}, "run_times": ["melt and quench of 2 cells with the learned potential PET-MAD, 64 runs (161 atoms): 1,907 to 6,423 s each on 4 vCPUs (AMD EPYC, Intel Xeon).", "r²SCAN relaxation, 124 runs (161 atoms): 119 to 1,151 s each on 16 vCPUs (AMD EPYC, Intel Xeon).", "HSE06 single point, 4 runs (161 atoms): 482 to 932 s each on 16 vCPUs (AMD EPYC, Intel Xeon)."]}